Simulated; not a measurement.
{"formula": "NaPb2BiCl8", "space_group": "P2/m", "property": "band gap", "method": {"name": "HSE06, without phonons or spin–orbit coupling, but for the values that name the coupling", "program": "dft", "known_error": "In our tests on ten halides of Tl or Pb, HSE06 without spin–orbit coupling missed the measured gap by 0.3 eV on average, either way."}, "notes": ["The change that spin–orbit coupling makes to the gap is from HSE06 made self-consistent with it.", "In our tests on five halides of Tl or Pb, HSE06's gap with the coupling was 0.4 to 1.0 eV narrower than the measured one.", "Coordinates of k are in the reciprocal axes of the conventional cell."], "structure": {"cell": {"a": 6.4, "b": 8.48, "c": 6.601, "beta": 90.06}, "sites": [["Na", "1a", 0, 0, 0], ["Pb", "2l", 0.5, 0.2414, 0.5], ["Bi", "1b", 0, 0.5, 0], ["Cl", "2m", 0.2517, 0, 0.6566], ["Cl", "2n", 0.231, 0.5, 0.6554], ["Cl", "4o", 0.2397, 0.2586, 0.1411]], "relaxed_in": "r²SCAN+rVV10", "starting_structure": "a calculated one from the Alexandria database"}, "values": {"band_gap_eV": 3.84, "gap_type": "indirect", "valence_top_at": "zone-boundary point k = (0, 0.5, 0)", "conduction_bottom_at": "zone-boundary point k = (0.5, 0, 0)", "least_direct_gap_eV": 4.1, "least_direct_gap_at": "zone-boundary point k = (0.5, 0, 0)", "band_gap_with_spin_orbit_eV": 2.79, "least_direct_gap_with_spin_orbit_eV": 3.06}, "ground_state": {"method": "r²SCAN+rVV10", "program": "dft", "energy_above_hull_meV_per_atom": 46, "band_gap_eV": 3.36, "band_gap_with_spin_orbit_eV": 2.35, "magnetic_order": "none"}, "run_times": {"this_property": ["HSE06 single point with band energies, 2 runs (12 atoms): 14 s (12 k-points, bands at 2 k-points) and 21 s (16 k-points, bands at 8 k-points) on 16 vCPUs (Intel Xeon).", "HSE06+SOC single point with band energies (12 atoms, 12 k-points, bands at 2 k-points): 66 s on 16 vCPUs (Intel Xeon).", "Together these used 27 vCPU-minutes."]}}